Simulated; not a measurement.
{"formula": "OsAs2", "space_group": "Pnnm", "property": "relaxed structure and ground state", "method": {"name": "PBE+D3", "program": "dft", "in_general": "The crystal is relaxed with density functional theory in a plane-wave PAW code, using PBE+D3, with spin. That is PBE, a GGA functional, with the D3(BJ) correction for dispersion forces. DFT starts from a learned potential's guess (PET-MAD or PET-OMat) where that lies near the starting structure, and from the starting structure too where the guess goes far. A few collinear magnetic orders are tried wherever a moment survives, and the relaxation keeps the starting symmetry unless such an order lowers it. All this is at 0 K, for perfectly ordered crystals, without zero-point energy, spin–orbit coupling or a Hubbard U."}, "values": {"volume_Å3_per_atom": 16.89, "density_g_per_cm3": 11.14, "formation_energy_eV_per_atom": -0.244, "band_gap_eV": 0.68, "least_direct_gap_eV": 0.93, "magnetic_order": "none"}, "structure": {"cell": {"a": 5.429, "b": 6.201, "c": 3.011}, "sites": [["Os", "2a", 0, 0, 0], ["As", "4g", 0.1697, 0.3653, 0]], "relaxed_in": "PBE+D3", "starting_structure": "a measured one from the Crystallography Open Database", "before_relaxation": {"space_group": "Pnnm", "cell": {"a": 5.412, "b": 6.19, "c": 3.013}, "sites": [["Os", "2a", 0, 0, 0], ["As", "4g", 0.1701, 0.3671, 0]]}}, "measured": ["Measured at an unlisted temperature: a = 5.412 Å, b = 6.190 Å and c = 3.013 Å (Acta Chemica Scandinavica A 31, 253, 1977; COD 9009917). The relaxed volume is 0.4% larger. In the measured cell, the relaxed fractional coordinates put every atom within 0.02 Å of its measured place."], "notes_on_the_results": {"notes": ["Relaxed OsAs₂: space group Pnnm, 6 atoms in the primitive cell, 16.89 Å³ per atom, 11.14 g/cm³", "Neighbours: Os has 6 As (2 at 2.45 and 4 at 2.49 Å) and 2 Os at 3.01 Å [OsAs₆ octahedron, angles 75 to 105°]. As has 3 Os (1 at 2.45 and 2 at 2.49 Å) and 1 As at 2.49 Å.", "Formation energy: −0.244 eV per atom, from hcp Os (space group P6_3/mmc) and grey As (space group R-3m).", "Magnetism: no moments survive from a start with parallel spins.", "Band gap (PBE+D3): 0.68 eV, indirect, from a point near k = (0, 0.39, 0.19) to a point near k = (0, 0, 0.22). The least direct gap is 0.93 eV, at a point near k = (0.02, 0.26, 0.23). Here k is in the reciprocal axes of the conventional cell."]}, "run_times": {"this_calculation": ["The learned potential PET-MAD, first guess at the structure, which DFT may not use (6 atoms): 12 s on 4 vCPUs (AMD EPYC).", "PBE+D3 single point, 3 runs (6 atoms): from 4 s (90 k-points, spin-polarised) to 5 s (384 k-points) on 4 vCPUs (AMD EPYC), summing to 13 s.", "PBE+D3 relaxation (6 atoms, 168 k-points, 6 steps): 6 s on 4 vCPUs (AMD EPYC).", "PBE+D3 single point with band energies, 3 runs (6 atoms, 224 k-points): from 5 s (bands at 42 k-points) to 7 s (bands at 228 k-points) on 4 vCPUs (AMD EPYC), summing to 17 s.", "s-dftd3, D3 dispersion energies at several volumes (6 atoms): 1 s on 4 vCPUs (AMD EPYC).", "Together these used 3.3 vCPU-minutes."]}}